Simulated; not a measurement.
{"formula": "C15H15F2N3O4S", "space_group": "P-1", "property": "refractive index and optical absorption", "method": {"name": "r²SCAN+rVV10 by independent particles, moved to HSE06's gap, without excitons, local fields, phonons or spin–orbit coupling", "program": "dft", "known_error": "In our tests on three crystals of molecules or rare-gas atoms the refractive index was 6 to 9% too high, partly because their relaxed cells are denser than the measured ones."}, "notes": ["Local fields, which are strong in a molecule or a molecular ion, would lower the index most along its bonds, and can halve the birefringence, though they hardly changed a carbonate's.", "The onsets rest on HSE06's gap, which is too narrow in such crystals, and leave out excitons, which lower a real edge and so take back much of that error, or reverse it. In our two tests, that gap lay 0.3 and 0.4 eV above the measured edge of absorption.", "Coordinates of k are in the reciprocal axes of the conventional cell.", "The remaining notes are on the crystal's structure and ground state.", "In a crystal of molecules, the gap in r²SCAN+rVV10 was typically 35 to 45% narrower than by G₀W₀ in our tests."], "structure": {"cell": {"a": 8.926, "b": 9.444, "c": 10.515, "alpha": 69.98, "beta": 79.38, "gamma": 69.26}, "sites": [["C", "2i", 0.0875, 0.2443, 0.4813], ["C", "2i", 0.1051, 0.8046, 0.1377], ["C", "2i", 0.1049, 0.3216, 0.3445], ["C", "2i", 0.1312, 0.0809, 0.5361], ["C", "2i", 0.1708, 0.2303, 0.255], ["C", "2i", 0.1926, 0.9967, 0.4435], ["C", "2i", 0.2145, 0.0646, 0.3054], ["C", "2i", 0.2297, 0.2514, 0.0118], ["C", "2i", 0.2834, 0.4847, 0.6545], ["C", "2i", 0.2964, 0.3453, 0.7644], ["C", "2i", 0.3307, 0.4773, 0.5243], ["C", "2i", 0.3624, 0.1966, 0.7406], ["C", "2i", 0.3883, 0.7446, 0.9889], ["C", "2i", 0.396, 0.3289, 0.5028], ["C", "2i", 0.4128, 0.1894, 0.6101], ["H", "2i", 0.022, 0.1842, 0.8516], ["H", "2i", 0.0698, 0.45, 0.3087], ["H", "2i", 0.1171, 0.023, 0.6438], ["H", "2i", 0.1202, 0.9116, 0.1439], ["H", "2i", 0.1723, 0.6983, 0.2124], ["H", "2i", 0.179, 0.4301, 0.0957], ["H", "2i", 0.2183, 0.4788, 0.8955], ["H", "2i", 0.2342, 0.5988, 0.6735], ["H", "2i", 0.2683, -0.009, 0.2398], ["H", "2i", 0.3193, 0.5841, 0.4396], ["H", "2i", 0.374, 0.089, 0.824], ["H", "2i", 0.4008, 0.8459, 0.0087], ["H", "2i", 0.4271, 0.6362, 0.0726], ["H", "2i", 0.4525, 0.7307, 0.893], ["H", "2i", 0.4637, 0.0758, 0.5909], ["O", "2i", 0.1584, 0.6341, 0.9731], ["O", "2i", 0.2452, 0.1141, 0.0208], ["O", "2i", 0.4201, 0.4446, 0.2722], ["O", "2i", 0.4843, 0.8116, 0.6494], ["N", "2i", 0.1952, 0.3114, 0.1192], ["N", "2i", 0.2448, 0.366, 0.8905], ["N", "2i", 0.447, 0.3198, 0.3676], ["S", "2i", 0.1794, 0.7872, 0.9717], ["F", "2i", 0.025, 0.3326, 0.5667], ["F", "2i", 0.2341, 0.837, 0.4906]], "relaxed_in": "r²SCAN+rVV10", "starting_structure": "a measured one from the Crystallography Open Database"}, "values": {"refractive_index_at_long_wavelengths": 1.82, "electronic_permittivity": 3.36, "refractive_index_at_589_nm": 1.93, "refractive_index_at_589_nm_by_polarisation": {"at 8° from a": 1.54, "nearly perpendicular to the ac plane": 1.88, "at 17° from c": 2.38}, "birefringence_at_long_wavelengths": 0.586, "birefringence_at_589_nm": 0.845, "abbe_number": 6.0, "onset_of_direct_absorption_at_1_per_μm_eV": 2.93, "onset_above_band_gap_eV": 0.03, "onset_of_direct_absorption_at_10_per_μm_eV": 2.96, "direct_absorption_at_589_nm_per_μm": 0, "efficiency_of_an_ideal_solar_cell_0.5_μm_thick_by_direct_absorption_percent": 4.8}, "ground_state": {"method": "r²SCAN+rVV10", "program": "dft", "energy_above_hull_meV_per_atom": 330, "magnetic_order": "none"}, "notes_on_the_results": {"notes": ["Every transition is moved up by 0.75 eV, which makes the least direct gap 2.93 eV, as in HSE06. The band gap in HSE06 is 2.91 eV, and without phonons nothing is absorbed between the two.", "The transition across r²SCAN+rVV10's least direct gap, at the zone-boundary point k = (0, 0.5, 0), is weak: its Kane energy 2|p|²/m is 0.96 eV, as a mean over polarisations. That is summed over the 2 transitions within about 0.03 eV of the lowest. The first transition at that point whose mean Kane energy is 1 eV or more lies 1.86 eV higher. But absorption is strong just above that gap, so the transition across the least direct gap doesn't describe the edge.", "Some polarisation reaches 1 per μm at 2.93 eV, and at 3.51 eV all of them do, a spread of 0.58 eV. The first polarisation lies at 16° from c and the last at 9° from a, 87° apart. In between, the strongest absorption falls back to 0.00 per μm, at 3.26 eV.", "Up to 10 eV, the mean ε₂, smoothed by 0.1 eV, has 6 peaks, of which the lowest in energy and the most prominent are 5.5 at 3.1 eV, 1.1 at 3.6 eV, 3.4 at 5.4 eV and 1.4 at 9.5 eV.", "The mean indices, the absorption, its onsets and the efficiency are from n and k averaged over the three principal polarisations, whose permittivities are the eigenvalues of the complex tensor. The electronic permittivity is the mean of those eigenvalues in the static limit, and so needn't be the mean index squared.", "Sunlight (AM1.5G) offers 2.4 mA/cm² above the band gap of 2.91 eV, of which a film 500 nm thick on a mirror, with no reflection at its front, absorbs 2.0. With only the radiative loss of a perfect absorber with that gap, a film's efficiency would be 4.8%.", "At photon energies where a polarisation has a negative ε₁ and an ε₂ under 0.05, it reflects light and hardly absorbs it, so its k counts as zero in the absorption, the onsets and the efficiency. That holds for a uniform film, and for these smeared lines, which have no far tails. Lines with tails could absorb much of that light, and so could a film of very fine grains, unless all three ε₁ are negative. Counting that k would raise the efficiency from 4.8 to 5.3%."]}, "run_times": {"this_property": ["HSE06 single point with band energies (80 atoms, 12 k-points, bands at 7 k-points): 31 s on 32 vCPUs (AMD EPYC).", "r²SCAN+rVV10 single point with independent-particle optics (80 atoms, 36 k-points, 324 bands, k·p interpolation between the k-points): 2.0 min on 16 vCPUs (Intel Xeon).", "r²SCAN+rVV10 single point with independent-particle optics (80 atoms, 36 k-points, 1 k-point for the optics, 103 empty bands): 42 s on 16 vCPUs (AMD EPYC).", "Together these used 59 vCPU-minutes."]}}